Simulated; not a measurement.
{"formula": "AlAsO4", "space_group": "P3_121", "property": "point defect", "of": {"defect": "Si on As's site"}, "method": {"name": "HSE06 supercell at one k-point, with the atoms held where r²SCAN left them after a search in PBEsol, and corrected for its size", "program": "VASP 6.6.1, with our DFT code for the band gap and the permittivities, and pydefect 0.10.1 for the correction", "known_error": "Only two deep acceptors' levels were checked, which were 0.06 and 0.13 eV deeper than measured; it binds localised holes less deeply than our study in r²SCAN, by up to 2 eV in the widest gaps."}, "notes": ["Charges from +3 to −1 were calculated, in a supercell of 72 atoms whose images lie 10.1 Å apart. There, at one k-point, VASP relaxed 13 defect structures with PBEsol, and then, with r²SCAN, the best at each charge that the defect held. A relaxation stops, often at its first step in the second functional, once it is predicted to gain under 4 meV more in the first or 8 meV in the second, and that gain is counted. One that runs out of steps may have up to 50 meV left. The size correction (after Kumagai and Oba) uses a static permittivity of 4.9 to 5.0 by axis.", "Only the nearest neighbours are listed, so longer bonds may be left out.", "The remaining notes are on the crystal's structure and ground state.", "The gap in r²SCAN is typically 20 to 30% too narrow, by our tests."], "caution": "Some of these results are doubtful; see the notes after them.", "structure": {"cell": {"a": 5.035, "c": 11.265}, "sites": [["Al", "3a", 0.4576, 0, "1/3"], ["As", "3b", 0.4557, 0, "5/6"], ["O", "6c", 0.1087, 0.7019, 0.2809], ["O", "6c", 0.1178, 0.7138, 0.7866]], "relaxed_in": "r²SCAN", "starting_structure": "a measured one from the Crystallography Open Database"}, "values": {"host_band_gap_eV": 6.28, "stable_charges": [0, -1], "further_charges_may_be_stable": true, "transition_levels": [{"charges": "0/-1", "above_valence_band_eV": 1.8, "below_conduction_band_eV": 4.48}]}, "ground_state": {"method": "r²SCAN", "program": "our DFT code", "energy_above_hull_meV_per_atom": 0, "magnetic_order": "none"}, "notes_on_the_results": {"notes": ["VASP then ran HSE06 on two of the defect's structures and on the perfect cell, with the atoms held. Those are the states that were stable in r²SCAN or might become so, and the hybrid hasn't tested any other charge. The valence-band top is the perfect cell's highest level, moved by r²SCAN's step from its k-point to the true top, and the gap of 6.3 eV is HSE06's by our DFT code.", "As the Fermi level rises through the gap, the defect's charge goes from 0 to −1. (0/−1) lies 1.80 eV above the valence-band top and 4.48 eV below the conduction-band bottom. No positive state was found to be stable in the gap (but no starting structure put a second hole into the first one's distortion).", "Counting from the valence-band top, the study from r²SCAN's energies, in the same gap, has (0/−1) at 2.84 eV.", "At a charge of −1, it has 4 O at 1.62 Å, where As had 4 O at 1.67 Å. At a charge of 0, with one unpaired electron and 65% of the atoms' spin on one O, it has 4 O at 1.59 to 1.71 Å, where As had 4 O at 1.67 Å.", "The study in r²SCAN traps a hole 2.84 eV from the valence-band top, at a charge of 0. Methods can differ by half an eV or more on such a carrier, even on one structure.", "HSE06 often makes so wide a gap too narrow, by a few tenths of an eV or, in the widest, by over 2 eV, so levels may lie further from one edge or both than is given, and one just inside the true gap may be missed."]}, "run_times": {"this_property": ["Our DFT code, r²SCAN single point (18 atoms, 50 k-points): 6 s on 4 vCPUs (Intel Xeon).", "Our DFT code, HSE06 single point with band energies (18 atoms, 36 k-points, bands at 1 k-point): 31 s on 16 vCPUs (Intel Xeon).", "Our DFT code, r²SCAN single point with band energies (18 atoms, 72 k-points, bands at 4 k-points): 9 s on 4 vCPUs (Intel Xeon).", "Our DFT code, r²SCAN DFPT Γ-point phonons, permittivity and Born charges with their ground state (18 atoms, 50 k-points, 72-point k-mesh for the field's response in a reduced basis): 7.9 min on 16 vCPUs (Intel Xeon).", "pydefect, finite-size charge corrections, 23 runs: 2 to 4 s each on 4 vCPUs, summing to 60 s.", "Its runs, timed or not, include those on the perfect crystal, and the semilocal search for the defect's structures."]}}